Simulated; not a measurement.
{"formula": "UNi2SiC", "space_group": "Cmcm", "property": "relaxed structure and formation energy", "method": {"name": "r²SCAN", "program": "dft", "known_error": "On compounds of Pa to Cm in our tests, with or without rVV10, it missed over 50 measured formation enthalpies by 0.07 to 0.08 eV per atom and 147 volumes by 2.2% on average. Its competing phases and elements may have used any of our builds. Put on one zero, their energies agreed within 0.13 meV per atom in nine of ten, but about one magnetic run in fifty ended in another state."}, "notes": ["A learned potential took the relaxation's first steps, and DFT finished it. No distortion of lower symmetry was looked for, except any that an order of spins or orbitals brings, so the crystal may be unstable against one.", "The values with spin–orbit coupling rest on a further run, with no atom moved and the spins started along c. All the others leave it out. With Pa to Cm we haven't tested the coupling's effect on the formation energy against measurement, and it can differ much between functionals and between programs.", "The hull is built from a list of measured and predicted phases of these elements, in the same method. Most of those were relaxed by a learned potential and then loosely by DFT, which in a few left the potential's cell as it was.", "In our tests the cohesive energies of 22 transition metals missed by 0.4 eV per atom on average, and a compound carries its elements' errors in proportion.", "In our tests the cohesive energies of Th to Cm missed by up to 1 eV per atom.", "The states at the Fermi level are averaged over about 0.1 eV.", "Our list of phases has no other structure of this formula, so none was compared.", "A partly filled 5f shell has several states in r²SCAN, and a calculation can end in one that is up to 0.1 eV per atom above the lowest, with another gap and another ranking of the magnetic orders. In our tests, r²SCAN's volumes for metals with moments on uranium ran from 4% too small to 7% too large. In our tests against measurement, r²SCAN bound uranium's carbides too weakly, by 0.05 to 0.3 eV per atom, and most where they have least carbon.", "The moments on uranium are the spins alone, without the orbital moment, which opposes the spin and is usually as large or larger. The real moments on uranium, and their order, may be quite different, and in many such metals they vanish.", "Uranium has no stable isotope, so this crystal is radioactive.", "DFT can miss strong correlation in the 5f bands of uranium, so the real states at the Fermi level may be quite different.", "r²SCAN can give a metal moments that are too large, or that the real one lacks, and can choose the wrong order."], "structure": {"cell": {"a": 3.548, "b": 11.004, "c": 6.709}, "sites": [["U", "4c", 0, 0.467, 0.25], ["Ni", "8f", 0, 0.1721, 0.0564], ["Si", "4c", 0, 0.7351, 0.25], ["C", "4a", 0, 0, 0]], "relaxed_in": "r²SCAN", "before_relaxation": {"source": "a guess, made by putting other elements into another crystal's structure, and relaxing or resizing it with learned potentials", "space_group": "Cmcm", "cell": {"a": 3.501, "b": 11.056, "c": 6.696}, "sites": [["U", "4c", 0, 0.4635, 0.25], ["Ni", "8f", 0, 0.1723, 0.0565], ["Si", "4c", 0, 0.7342, 0.25], ["C", "4a", 0, 0, 0]]}}, "values": {"formation_energy_eV_per_atom": -0.478, "energy_above_hull_meV_per_atom": 3, "cohesive_energy_eV_per_atom": 5.89, "band_gap_eV": 0.0, "states_at_fermi_level_per_eV_per_atom": 0.73, "unenhanced_sommerfeld_coefficient_mJ_per_K2_per_mol_of_atoms": 1.71, "density_g_per_cm3": 10.03, "volume_Å3_per_atom": 13.1, "magnetic_order": "antiferromagnetic", "kind_of_order_is_decided_in_this_method": true, "net_moment_μB_per_formula_unit": 0.0, "formation_energy_with_spin_orbit_eV_per_atom": -0.497, "band_gap_with_spin_orbit_eV": 0.0, "states_at_fermi_level_with_spin_orbit_per_eV_per_atom": 0.8, "dimensions_of_bonding": 3, "is_polar": false, "nearest_neighbours_Å": {"Ni–C": 1.93, "Ni–Si": 2.3, "U–C": 2.47}, "neighbours": {"U": "4 C at 2.47 Å, 3 Si (1 at 2.95 and 2 at 3.11 Å), 10 Ni (4 at 3.12, 4 at 3.15 and 2 at 3.50 Å) and 4 U (2 at 3.43 and 2 at 3.55 Å)", "Ni": "1 C at 1.93 Å, 3 Si (1 at 2.30 and 2 at 2.31 Å), 3 Ni (2 at 2.58 and 1 at 2.60 Å) and 4 U (2 at 3.12 and 2 at 3.15 Å)", "Si": "6 Ni (2 at 2.30 and 4 at 2.31 Å) and 3 U (1 at 2.95 and 2 at 3.11 Å)", "C": "2 Ni at 1.93 Å (180° apart) and 4 U at 2.47 Å [CNi₂U₄ octahedron]"}, "shortest_distances_of_other_pairs_Å": {"Si–Si": 3.55}, "lowest_mixture_of_other_formulas": [{"formula": "UNiSiC", "space_group": "P4/nmm", "share_of_atoms": 0.533, "formation_energy_eV_per_atom": -0.545, "structure_is_from": "Alexandria"}, {"formula": "UNi4Si", "space_group": "Cmmm", "share_of_atoms": 0.4, "formation_energy_eV_per_atom": -0.476, "structure_is_by_analogy": true}, {"formula": "C", "share_of_atoms": 0.067}], "energy_above_that_mixture_meV_per_atom": 3}, "notes_on_the_results": {"notes": ["Through its 4 C, U shares edges with 4 U, and corners with 4 U (U–C–U 180°). That count leaves out Ni and Si.", "The formation energy is relative to α-U, ferromagnetic fcc Ni, diamond Si and graphite.", "The relaxed crystal is itself among the listed phases, one built by analogy with a form of UMn₂SiC."]}, "run_times": {"relaxation_and_ground_state": ["The learned potential PET-OMat, first guess at the structure, which DFT may not use (10 atoms): 12 s on 4 vCPUs (AMD EPYC).", "r²SCAN single point, 6 runs (10 atoms): from 6 s (240 k-points, light settings) to 14 s (240 k-points, spin-polarised, light settings) on 4 vCPUs (AMD EPYC), summing to 60 s.", "r²SCAN single point, 8 runs (spin-polarised): from 6 s (20 atoms, 120 k-points, light settings) to 30 s (20 atoms, 336 k-points) on 16 vCPUs, summing to 2.0 min.", "r²SCAN relaxation, 2 runs (spin-polarised): 65 s (10 atoms, 288 k-points, 9 steps) and 2.6 min (20 atoms, 144 k-points, 11 steps) on 16 vCPUs (AMD EPYC).", "r²SCAN single point, 2 runs (20 atoms, 144 k-points, spin-polarised, light settings): 27 to 43 s each on 16 vCPUs (AMD EPYC).", "r²SCAN single point with band energies (20 atoms, 336 k-points, bands at 270 k-points, spin-polarised): 2.0 min on 16 vCPUs (Intel Xeon).", "r²SCAN single point with density of states (20 atoms, 80 k-points, 640-point k-mesh for the density of states, spin-polarised): 17 s on 16 vCPUs (AMD EPYC).", "r²SCAN+SOC single point with density of states (20 atoms, 80 k-points, 640-point k-mesh for the density of states): 3.0 min on 16 vCPUs (Intel Xeon).", "Together these used 3.3 vCPU-hours."]}}